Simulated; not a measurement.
{"formula": "Sr2TiO4", "space_group": "I4/mmm", "property": "the optical frequencies, with the atoms that move in each", "method": {"name": "lattice dynamics at Γ, starting from the crystal as relaxed in r²SCAN0", "program": "our DFT code", "run_in": "r²SCAN0", "as_run": ["Our DFT code calculated the vibrations at Γ by perturbation theory in r²SCAN0, for the relaxed crystal."], "in_general": "The harmonic frequencies at the zone centre of the primitive cell are calculated in the ground state's own method and magnetic order, for a metal or an insulator. They leave out the longitudinal shift, anharmonicity and the rest of the zone, so they can't show that a crystal is stable. Against 15 or more crystals' measurements, r²SCAN's and HSE06's highest frequency was typically 2 or 3% off, more if soft. Our DFT code gives the force constants, or VASP the forces on displaced atoms, from which our own scripts take them. The scripts impose the crystal's symmetry and the acoustic sum rule, and find the modes."}, "notes": ["Our DFT code calculated the vibrations at Γ by perturbation theory in r²SCAN0, for the relaxed crystal."], "values": {"lowest_optical_vibration_at_Γ_in_cm⁻¹": 122, "highest_vibration_at_Γ_without_the_longitudinal_shift_in_cm⁻¹": 591}, "structure": {"cell": {"a": 3.865, "c": 12.523}, "sites": [["Sr", "4e", 0, 0, 0.3546], ["Ti", "2a", 0, 0, 0], ["O", "4c", 0, 0.5, 0], ["O", "4e", 0, 0, 0.1572]], "relaxed_in": "r²SCAN0", "starting_structure": "a measured one from the Crystallography Open Database"}, "notes_on_the_results": {"notes": ["Optical vibrations at Γ in cm⁻¹, each with the element that has the largest share of its kinetic energy: 122 (×2, 100% Sr), 149 (×2, 76% O), 202 (×2, 83% Ti), 210 (99% Sr), 222 (39% O), 258 (×2, 99% O), 291 (×2, 100% O), 325 (100% O), 361 (52% Ti), 510 (90% O), 562 (×2, 100% O), 591 (99% O). In a polar crystal these are the transverse frequencies.", "Each element's frequency in cm⁻¹, if one of its atoms moved in every primitive cell, all in step, with the other atoms held, as a root mean square over sites and directions: Sr 142, Ti 239 and O 380. That leaves out the forces between an atom and its own copies, the nearest 3.9 Å away, so an atom that moved alone could be far faster. The root mean square of all the frequencies at Γ, with the three acoustic ones as zero, is 311 cm⁻¹."]}, "run_times": {"this_calculation": ["Our DFT code, r²SCAN0 DFPT Γ-point phonons with their ground state (7 atoms, 147 k-points): 16 min on 16 vCPUs (Intel Xeon)."]}}